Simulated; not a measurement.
{"formula": "BaIn5", "space_group": "P6/mmm", "property": "relaxed structure and formation energy", "method": {"name": "r²SCAN", "program": "dft", "known_error": "On alloys and other crystals with few anions or none in our tests, it missed measured formation enthalpies by 0.05 eV per atom and volumes by 1.5% on average. Its competing phases and elements may have used any of our builds. Put on one zero, their energies agreed within 0.13 meV per atom in nine of ten, but about one magnetic run in fifty ended in another state."}, "notes": ["A learned potential took the relaxation's first steps, and DFT finished it. No distortion of lower symmetry was looked for, except any that an order of spins or orbitals brings, so the crystal may be unstable against one.", "The hull is built from a list of measured and predicted phases of these elements, in the same method. Most of those were relaxed by a learned potential and then loosely by DFT, which in a few left the potential's cell as it was.", "The states at the Fermi level are averaged over about 0.1 eV.", "A label such as In1 counts that element's sites, in the structure's order.", "The formation energy is relative to bcc Ba and tetragonal In.", "Our list of phases has no other structure of this formula, so none was compared."], "values": {"formation_energy_eV_per_atom": -0.351, "energy_above_hull_meV_per_atom": 79, "cohesive_energy_eV_per_atom": 2.69, "band_gap_eV": 0.0, "states_at_fermi_level_per_eV_per_atom": 0.52, "unenhanced_sommerfeld_coefficient_mJ_per_K2_per_mol_of_atoms": 1.22, "density_g_per_cm3": 6.65, "volume_Å3_per_atom": 29.62, "magnetic_order": "none", "dimensions_of_bonding": 3, "is_polar": false, "nearest_neighbours_Å": {"In–In": 3.0, "Ba–In": 3.73}, "neighbours": {"Ba": "14 In (12 at 3.73 and 2 at 3.80 Å)", "In1": "12 In at 3.39 Å and 2 Ba at 3.80 Å", "In2": "7 In (3 at 3.00, 1 at 3.16 and 3 at 3.39 Å) and 3 Ba at 3.73 Å"}, "lowest_mixture_of_other_formulas": [{"formula": "BaIn4", "space_group": "I4/mmm", "share_of_atoms": 0.556, "formation_energy_eV_per_atom": -0.513, "structure_is_from": "the Materials Project"}, {"formula": "BaIn7", "space_group": "P4/mmm", "share_of_atoms": 0.444, "formation_energy_eV_per_atom": -0.326, "structure_is_by_analogy": true}], "energy_above_that_mixture_meV_per_atom": 79}, "structure": {"cell": {"a": 5.197, "c": 7.597}, "sites": [["Ba", "1a", 0, 0, 0], ["In", "1b", 0, 0, 0.5], ["In", "4h", "1/3", "2/3", 0.2918]], "relaxed_in": "r²SCAN", "before_relaxation": {"source": "a calculated one from the Alexandria database", "space_group": "P6/mmm", "cell": {"a": 5.286, "c": 7.452}, "sites": [["Ba", "1a", 0, 0, 0], ["In", "1b", 0, 0, 0.5], ["In", "4h", "1/3", "2/3", 0.2845]]}}, "notes_on_the_results": {"notes": ["The relaxed crystal is itself among the listed phases, one from Alexandria.", "No moments survive from a start with parallel spins."]}, "run_times": {"relaxation_and_ground_state": ["The learned potential PET-MAD, first guess at the structure, which DFT may not use (6 atoms): 14 s on 4 vCPUs (AMD EPYC).", "r²SCAN single point, 4 runs (6 atoms): from 4 s (245 k-points, light settings) to 10 s (700 k-points) on 4 vCPUs, summing to 30 s.", "r²SCAN relaxation (6 atoms, 245 k-points, 4 steps): 11 s on 4 vCPUs (AMD EPYC).", "r²SCAN relaxation (6 atoms, 700 k-points, 5 steps): 8 s on 16 vCPUs (AMD EPYC).", "r²SCAN single point with band energies (6 atoms, 384 k-points, bands at 129 k-points): 14 s on 4 vCPUs (AMD EPYC).", "Together these used 6.7 vCPU-minutes."]}}